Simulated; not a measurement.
{"film": "amorphous In–Ga–Zn oxide (In:Ga:Zn = 2:3:1)", "defect": "an oxygen vacancy", "method": "Plane-wave PAW DFT in VASP 6.6.1, with the potentials In_d, Ga_d_GW, Zn, O and H, at 450 eV, in a periodic amorphous cell of about 72 metal atoms, made self-consistent at the one k-point (¼, ¼, ¼). Each run begins with a rough one in PBEsol, which in a charged cell gives a BRMIX warning, as it starts from neutral atoms. Every run is a single point at a structure that r²SCAN relaxed in our DFT code, in a cell that a learned potential had quenched. A defect's structure is a minimum from a search about one site. It needn't be the lowest there, nor its charge the stable one. The cell has one defect for about 100 O, and a uniform background cancels any charge. Its O are matched to the perfect film's by the least movement, which also names any vacant site, and a distance from the defect is from the nearest of that site and its H. The O K edge is the absorption of X-rays by one O's 1s electron, in the dipole approximation, as the mean of three polarisations. The cell is made self-consistent, without spin, with a whole 1s electron or half of one taken from that O and from the cell, in the meta-GGA r²SCAN or LAK. With that density held, the empty levels are found at four special k-points. A line's energy is its level, plus the cost in total energy of the whole hole in the same functional, plus one constant for each method, which puts crystalline ZnO's highest peak at 537.6 eV, the median of seven published spectra, which span 1.1 eV. Lines are Gaussians, 1 eV wide at half height, and there are no vibrations or excitations of a second electron. Everything is for 528 to 548 eV. The edge is where the cross-section first reaches 0.25 Mb, the mean energy is weighted by it, and a peak is a maximum that stands out by 3% of the highest. An initial-state shift is the depth of r²SCAN's 1s level with no hole, less the mean in the perfect cell. For that, the levels of the half of the atoms that lie furthest from the defect are aligned with the perfect cell's. The O is the hydroxyl's, or at a vacancy the one within 4 Å whose level the vacancy changes most, up or down. It's compared with the O at the same site of the perfect film. A film's spectrum would be the mean over all its O. The initial-state shifts aren't corrected for the charged defect's periodic images or background. In, Ga and Zn count as bonded to O within 2.65, 2.35 and 2.5 Å, and to H within 2.45, 2.2 and 2.25, and H to O within 1.3.", "film's_making": "The film is modelled by 8 cubic, periodic and stoichiometric cells of 174 atoms, with no surface and no hydrogen of their own. A learned potential cooled each from a melt, at 10 K/ps from 1,900 to 700 K, at no pressure. r²SCAN relaxed the cells to zero pressure, though a cube keeps a shear stress of about 1 GPa, and aged them: it put a vacancy (neutral, and +2) or a proton at each O, or a hydride beside each metal atom, relaxed, undid that and relaxed again, and kept any form that was over 0.04 eV lower with no O–O or metal–metal bond. A wider search can still find lower ones. A sputtered or ALD film isn't made so, and its structure may differ.", "known_errors": "At three sites in r²SCAN with a whole hole, a 3×3×3 mesh in place of the four k-points changed the cross-section by 1% on average, and moved the edge and peaks by at most 0.1 eV, though a faint peak can come or go. No larger cell was tried, and no second code has repeated a spectrum.", "lab_check": "Six measured peaks of crystalline β-Ga₂O₃, In₂O₃ and Mg(OH)₂ were compared with our nearest ones. On the scale that we had fixed beforehand, from the highest peaks of ZnO and MgO, r²SCAN's with a whole hole were 1.0 eV off on average, or 30% of the peaks' spacing, which misses our bar of 15%. That matched different peaks of MgO, so after seeing the spectra we set the scale here on ZnO alone. On it the miss is 0.5 eV (15%) with a whole hole in either functional, which is no fresh test. Half a hole does as well on the oxides, but gives no separate first peak in the hydroxide. The heights weren't checked, and we found no measured spectrum of a film like these or of a defect.", "series": "O K edges: oxygen vacancies in amorphous In–Ga–Zn oxide (In:Ga:Zn = 2:3:1)", "cell": {"name": "cell 7, site 160", "atoms_with_no_defect": "In24 Ga36 Zn12 O102", "side_Å": 12.98, "film's_density_g/cm³": 5.81}, "charge": "+2", "metals_about_the_vacant_site_in_the_perfect_film": "In2GaZn", "atoms_within_4_Å_of_the_defect_or_described_below,_by_their_numbers_in_this_cell,_xyz_in_Å": "the vacant site: 0.00 0.00 0.00; O 139: 1.45 -0.56 1.11; In 18: -0.06 0.20 2.27; O 128: -0.19 -0.56 -2.51; In 7: -1.58 -1.72 -1.23; Zn 60: -0.18 1.34 -2.30; Ga 39: 2.68 0.52 0.33; O 141: -2.06 0.44 1.82; O 82: -0.44 -2.77 0.36; O 134: -2.54 0.23 -1.26; O 156: 0.12 2.78 -1.03; O 94: 2.71 0.20 -1.52; O 122: -0.28 2.65 1.85; O 157: 2.35 2.21 0.93; In 16: 1.55 -2.69 1.34; Ga 42: 0.91 3.29 0.55; O 158: -0.12 -1.97 2.94; In 1: 1.86 -0.98 -3.03; O 137: -3.15 -1.98 0.31; In 5: -3.70 0.06 0.48; Zn 66: -2.32 2.59 1.45; In 22: -1.92 -2.80 1.99", "O": "atom 139", "is": "the most changed O within 4 Å", "neighbours_(and_how_many_O_each_metal_has)": "Ga at 1.82 Å (4 O), In at 2.05 Å (5 O), In at 2.15 Å (6 O)", "from_the_defect_Å": 1.91, "in_the_perfect_film": "Ga at 1.85 Å (4 O), In at 2.09 Å (5 O), In at 2.14 Å (5 O)", "moved_from_there_Å": 0.75, "initial-state_shift_in_r²SCAN_eV": 0.77, "of_which_the_change_from_the_perfect_film_eV": 0.78, "absorption_in_the_perfect_film": {"cross-section_in_Mb_at_every_0.5_eV_from_528_eV": {"r²SCAN, whole hole": "0.00 0.00 0.00 0.00 0.01 0.06 0.14 0.30 0.67 0.92 0.87 0.78 0.77 0.72 0.60 0.53 0.52 0.54 0.59 0.66 0.67 0.64 0.68 0.75 0.72 0.61 0.53 0.48 0.45 0.42 0.39 0.40 0.44 0.41 0.35 0.37 0.40 0.35 0.31 0.31 0.30", "r²SCAN, half a hole": "0.00 0.00 0.00 0.01 0.03 0.10 0.18 0.34 0.63 0.90 0.88 0.78 0.80 0.82 0.76 0.67 0.63 0.65 0.71 0.75 0.72 0.73 0.79 0.87 0.89 0.80 0.69 0.63 0.58 0.52 0.50 0.53 0.51 0.43 0.43 0.47 0.45 0.39 0.37 0.35 0.34", "LAK, whole hole": "0.00 0.00 0.00 0.00 0.01 0.07 0.15 0.33 0.70 0.90 0.83 0.76 0.76 0.69 0.58 0.52 0.52 0.52 0.58 0.66 0.65 0.61 0.64 0.71 0.70 0.60 0.53 0.47 0.43 0.40 0.38 0.40 0.43 0.39 0.34 0.37 0.39 0.34 0.30 0.29 0.28"}, "peaks_in_eV_(and_Mb)": {"r²SCAN, whole hole": "532.6 (0.93), 537.8 (0.68), 539.6 (0.75), 544.1 (0.44), 545.9 (0.40)", "r²SCAN, half a hole": "532.7 (0.93), 534.4 (0.83), 537.5 (0.75), 539.8 (0.89), 543.6 (0.54), 545.5 (0.48)", "LAK, whole hole": "532.5 (0.90), 537.7 (0.67), 539.7 (0.73), 544.0 (0.43), 545.8 (0.39)"}, "edge_eV": {"r²SCAN, whole hole": 531.39, "r²SCAN, half a hole": 531.27, "LAK, whole hole": 531.35}, "mean_energy_eV": {"r²SCAN, whole hole": 538.45, "r²SCAN, half a hole": 538.65, "LAK, whole hole": 538.42}}, "absorption_with_the_defect": {"cross-section_in_Mb_at_every_0.5_eV_from_528_eV": {"r²SCAN, whole hole": "0.00 0.00 0.00 0.00 0.00 0.01 0.09 0.20 0.29 0.56 0.85 0.98 0.94 0.86 0.94 0.91 0.73 0.63 0.52 0.45 0.49 0.56 0.57 0.53 0.57 0.54 0.48 0.45 0.45 0.45 0.41 0.39 0.42 0.45 0.42 0.38 0.37 0.36 0.36 0.39 0.42", "r²SCAN, half a hole": "0.00 0.00 0.00 0.00 0.00 0.02 0.09 0.19 0.35 0.56 0.79 0.92 0.82 0.83 1.08 1.20 1.00 0.77 0.59 0.56 0.65 0.72 0.65 0.67 0.71 0.65 0.59 0.56 0.55 0.52 0.49 0.49 0.51 0.51 0.48 0.46 0.44 0.41 0.40 0.42 0.45", "LAK, whole hole": "0.00 0.00 0.00 0.00 0.00 0.02 0.12 0.20 0.30 0.60 0.90 1.00 0.95 0.90 0.94 0.84 0.67 0.58 0.48 0.42 0.47 0.54 0.55 0.50 0.52 0.50 0.45 0.42 0.43 0.44 0.41 0.39 0.41 0.43 0.42 0.38 0.36 0.36 0.36 0.39 0.42"}, "peaks_in_eV_(and_Mb)": {"r²SCAN, whole hole": "533.6 (0.98), 535.2 (0.96), 538.8 (0.58), 540.1 (0.57), 544.5 (0.45)", "r²SCAN, half a hole": "533.5 (0.92), 535.4 (1.21), 538.4 (0.72), 539.9 (0.71)", "LAK, whole hole": "533.5 (1.00), 535.0 (0.94), 538.8 (0.56), 544.5 (0.43)"}, "edge_eV": {"r²SCAN, whole hole": 531.84, "r²SCAN, half a hole": 531.72, "LAK, whole hole": 531.86}, "mean_energy_eV": {"r²SCAN, whole hole": 538.61, "r²SCAN, half a hole": 538.81, "LAK, whole hole": 538.54}}, "change_from_the_perfect_film_eV": {"edge": {"r²SCAN, whole hole": 0.44, "r²SCAN, half a hole": 0.45, "LAK, whole hole": 0.5}, "mean energy": {"r²SCAN, whole hole": 0.16, "r²SCAN, half a hole": 0.16, "LAK, whole hole": 0.12}}, "run_times": ["r²SCAN ground state, with core levels and field gradients, in VASP, 2 runs (173 to 174 atoms): 748 to 1,035 s each on 16 vCPUs (AMD EPYC, Intel Xeon).", "r²SCAN single point with a core hole, and its absorption at that density, in VASP, 2 runs (173 to 174 atoms): 1,420 to 2,452 s each on 16 vCPUs (AMD EPYC, Intel Xeon).", "r²SCAN single point with half a core hole, and its absorption at that density, in VASP, 2 runs (173 to 174 atoms): 2,277 to 3,648 s each on 16 vCPUs (AMD EPYC, Intel Xeon).", "LAK single point with a core hole, and its absorption at that density, in VASP, 2 runs (173 to 174 atoms): 2,472 to 2,505 s each on 16 vCPUs (AMD EPYC, Intel Xeon).", "LAK ground state, with core levels and field gradients, in VASP, 2 runs (173 to 174 atoms): 870 to 1,134 s each on 16 vCPUs (AMD EPYC, Intel Xeon)."]}